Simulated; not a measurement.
{"series": "Ions by the loss of EtCp from Mo(EtCp)(CO)ₙ(NO), in the gas", "what_changes": "the number of CO ligands, n", "about": "These values are gathered from the members' own records, and the series may have further members that aren't given here. A pair of members is compared in the methods that have both. The methods disagree on it if two put it in opposite orders, each by more than any stated margin, and it's otherwise too close to tell if one is within that margin. Signs are counted likewise. A percentage is null where the mean size is within the margin. Agreement between methods doesn't show that they're right.", "quantities": [{"quantity": "the threshold at 0 K of dissociative attachment, with the electron on what is lost, in eV", "methods_and_checks": ["A threshold is the least energy that an electron has to bring for the parts at rest, with no barrier or resonance calculated, and a negative one means that the step gives out energy. Single points in PySCF, in a triple-zeta basis with diffuse functions (quadruple zeta for CCSD(T)), on ωB97X-D3(BJ) structures, with a shared spin–orbit shift and, unless the value is vertical, zero-point energy. A member may never have been made. Each ion has the lowest form that any start reached. Other isomers weren't searched for, and may lie lower. Thresholds of attachment aren't checked against measurements."], "members": [{"member": "e⁻ + Mo(EtCp)(NO) → Mo(NO) + EtCp⁻", "note": "The methods disagree on the spin of Mo(EtCp)(NO): the singlet is lower in B2GP-PLYP-D3(BJ), by up to 0.86 eV. The relaxed Mo(EtCp)(NO) is taken as the triplet in every method. In the reference determinant of B2GP-PLYP-D3(BJ), Mo(EtCp)(NO) is a mixture of spins (⟨S²⟩ is 2.83, against 2.00 for a pure triplet), which makes B2GP-PLYP-D3(BJ) less sure. Its own record has more doubts.", "ωB97M-V": 1.98, "PBE0-D3(BJ)": 1.9, "r²SCAN-D4": 1.82, "B2GP-PLYP-D3(BJ)": 2.13}, {"member": "e⁻ + Mo(EtCp)(CO)(NO) → Mo(CO)(NO) + EtCp⁻", "note": "The double hybrid lies 1.04 eV outside the other functionals' range for this value. Either side may be wrong, as where one determinant describes a species badly. The quartet of Mo(CO)(NO) lies too close to its doublet to be sure of its spin. Its own record has more doubts.", "ωB97M-V": 2.93, "PBE0-D3(BJ)": 2.82, "r²SCAN-D4": 2.74, "B2GP-PLYP-D3(BJ)": 3.96}, {"member": "e⁻ + Mo(EtCp)(CO)2(NO) → Mo(CO)2(NO) + EtCp⁻", "note": "The double hybrid lies 0.89 eV outside the other functionals' range for this value. Either side may be wrong, as where one determinant describes a species badly. In the reference determinant of B2GP-PLYP-D3(BJ), Mo(CO)2(NO) is a mixture of spins (⟨S²⟩ is 1.24, against 0.75 for a pure doublet), which makes B2GP-PLYP-D3(BJ) less sure.", "ωB97M-V": 3.47, "PBE0-D3(BJ)": 3.32, "r²SCAN-D4": 3.22, "B2GP-PLYP-D3(BJ)": 4.35}], "agreement": {"margin": 0.05, "all methods": {"on_each_member's_sign": {"agree": 3, "disagree": 0}, "on_each_pair's_order": {"agree": 3, "disagree": 0}}, "PBE0-D3(BJ) against ωB97M-V": {"on_each_member's_sign": {"agree": 3, "disagree": 0}, "on_each_pair's_order": {"agree": 3, "disagree": 0}, "mean_difference": -0.113, "mean_absolute_difference_as_percent_of_the_mean_size": 4.1, "mean_absolute_difference_in_changes_between_members_as_percent_of_their_mean_size": 4.7}, "r²SCAN-D4 against ωB97M-V": {"on_each_member's_sign": {"agree": 3, "disagree": 0}, "on_each_pair's_order": {"agree": 3, "disagree": 0}, "mean_difference": -0.2, "mean_absolute_difference_as_percent_of_the_mean_size": 7.2, "mean_absolute_difference_in_changes_between_members_as_percent_of_their_mean_size": 6.0}, "B2GP-PLYP-D3(BJ) against ωB97M-V": {"on_each_member's_sign": {"agree": 3, "disagree": 0}, "on_each_pair's_order": {"agree": 3, "disagree": 0}, "mean_difference": 0.687, "mean_absolute_difference_as_percent_of_the_mean_size": 24.6, "mean_absolute_difference_in_changes_between_members_as_percent_of_their_mean_size": 59.1}}}, {"quantity": "the threshold at 0 K of dissociative ionisation, in eV", "methods_and_checks": ["A threshold is the least energy that an electron has to bring for the parts at rest, with no barrier or resonance calculated, and a negative one means that the step gives out energy. Single points in PySCF, in a triple-zeta basis with diffuse functions (quadruple zeta for CCSD(T)), on ωB97X-D3(BJ) structures, with a shared spin–orbit shift and, unless the value is vertical, zero-point energy. A member may never have been made. Each ion has the lowest form that any start reached. Other isomers weren't searched for, and may lie lower. The check that follows covers only the members that are marked as within it. On 16 measured thresholds of dissociative ionisation (of halomethanes, three hydrides and three carbonyls), ωB97M-V is off by a mean of 0.25 eV (2.1%), which passes the limit of 3% that was set beforehand, as do its trends."], "members": [{"member": "e⁻ + Mo(EtCp)(CO)(NO) → Mo(CO)(NO)⁺ + EtCp + 2 e⁻", "note": "The double hybrid lies 1.26 eV outside the other functionals' range for this value. Either side may be wrong, as where one determinant describes a species badly. In ωB97M-V, Mo(CO)(NO)⁺ is a mixture of spins (⟨S²⟩ is 2.25, against 2.00 for a pure triplet), and no energy is corrected for that.", "ωB97M-V": 11.49, "PBE0-D3(BJ)": 11.58, "r²SCAN-D4": 11.62, "B2GP-PLYP-D3(BJ)": 12.88}, {"member": "e⁻ + Mo(EtCp)(CO)2(NO) → Mo(CO)2(NO)⁺ + EtCp + 2 e⁻", "ωB97M-V": 11.69, "PBE0-D3(BJ)": 11.73, "r²SCAN-D4": 11.69, "B2GP-PLYP-D3(BJ)": 12.12}], "agreement": {"margin": 0.05, "all methods": {"on_each_member's_sign": {"agree": 2, "disagree": 0}, "on_each_pair's_order": {"agree": 0, "disagree": 1}}, "PBE0-D3(BJ) against ωB97M-V": {"on_each_member's_sign": {"agree": 2, "disagree": 0}, "on_each_pair's_order": {"agree": 1, "disagree": 0}, "mean_difference": 0.065, "mean_absolute_difference_as_percent_of_the_mean_size": 0.6, "mean_absolute_difference_in_changes_between_members_as_percent_of_their_mean_size": 25.0}, "r²SCAN-D4 against ωB97M-V": {"on_each_member's_sign": {"agree": 2, "disagree": 0}, "on_each_pair's_order": {"agree": 1, "disagree": 0}, "mean_difference": 0.065, "mean_absolute_difference_as_percent_of_the_mean_size": 0.6, "mean_absolute_difference_in_changes_between_members_as_percent_of_their_mean_size": 65.0}, "B2GP-PLYP-D3(BJ) against ωB97M-V": {"on_each_member's_sign": {"agree": 2, "disagree": 0}, "on_each_pair's_order": {"agree": 0, "disagree": 1}, "mean_difference": 0.91, "mean_absolute_difference_as_percent_of_the_mean_size": 7.9, "mean_absolute_difference_in_changes_between_members_as_percent_of_their_mean_size": 480.0}}}, {"quantity": "the threshold at 0 K of dissociative attachment, with the electron on what remains, in eV", "methods_and_checks": ["A threshold is the least energy that an electron has to bring for the parts at rest, with no barrier or resonance calculated, and a negative one means that the step gives out energy. Single points in PySCF, in a triple-zeta basis with diffuse functions (quadruple zeta for CCSD(T)), on ωB97X-D3(BJ) structures, with a shared spin–orbit shift and, unless the value is vertical, zero-point energy. A member may never have been made. Each ion has the lowest form that any start reached. Other isomers weren't searched for, and may lie lower. Thresholds of attachment aren't checked against measurements."], "members": [{"member": "e⁻ + Mo(EtCp)(CO)(NO) → Mo(CO)(NO)⁻ + EtCp", "note": "In ωB97M-V, Mo(CO)(NO)⁻ is a mixture of spins (⟨S²⟩ is 0.69, against 0.00 for a pure singlet), and no energy is corrected for that.", "ωB97M-V": 3.42, "PBE0-D3(BJ)": 3.22, "r²SCAN-D4": 3.05, "B2GP-PLYP-D3(BJ)": 3.74}, {"member": "e⁻ + Mo(EtCp)(CO)2(NO) → Mo(CO)2(NO)⁻ + EtCp", "ωB97M-V": 3.56, "PBE0-D3(BJ)": 3.28, "r²SCAN-D4": 3.07, "B2GP-PLYP-D3(BJ)": 3.56}], "agreement": {"margin": 0.05, "all methods": {"on_each_member's_sign": {"agree": 2, "disagree": 0}, "on_each_pair's_order": {"agree": 0, "disagree": 1}}, "PBE0-D3(BJ) against ωB97M-V": {"on_each_member's_sign": {"agree": 2, "disagree": 0}, "on_each_pair's_order": {"agree": 1, "disagree": 0}, "mean_difference": -0.24, "mean_absolute_difference_as_percent_of_the_mean_size": 6.9, "mean_absolute_difference_in_changes_between_members_as_percent_of_their_mean_size": 57.1}, "r²SCAN-D4 against ωB97M-V": {"on_each_member's_sign": {"agree": 2, "disagree": 0}, "on_each_pair's_order": {"agree": 0, "disagree": 0, "too_close_to_tell": 1}, "mean_difference": -0.43, "mean_absolute_difference_as_percent_of_the_mean_size": 12.3, "mean_absolute_difference_in_changes_between_members_as_percent_of_their_mean_size": 85.7}, "B2GP-PLYP-D3(BJ) against ωB97M-V": {"on_each_member's_sign": {"agree": 2, "disagree": 0}, "on_each_pair's_order": {"agree": 0, "disagree": 1}, "mean_difference": 0.16, "mean_absolute_difference_as_percent_of_the_mean_size": 4.6, "mean_absolute_difference_in_changes_between_members_as_percent_of_their_mean_size": 228.6}}}]}